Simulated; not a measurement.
{"material": "amorphous Ge₂₈Sb₇Si₆Te₅₉", "nominal_atomic_percent": {"Ge": 28.0, "Sb": 7.0, "Si": 6.0, "Te": 59.0}, "how_its_cells_were_made": "A learned potential (a NEP) cooled 6 melts of about 100 atoms (starting temperature 1200 K) at 0.7 K/ps, under 0.3 GPa, and another, PET-MAD, annealed them. VASP, in r²SCAN+rVV10 without spin, then relaxed each glass's atoms and volume at 0 K. The melts were cooled under a load, which was chosen to bring six trial glasses near their measured densities. So fast a quench leaves more disorder than a real glass has, and the composition may really crystallise or unmix.", "cell": "Number 5 of 6. One cell's values scatter about the glass's.", "atoms_in_the_cell": {"Ge": 28, "Sb": 6, "Si": 6, "Te": 58}, "structure": {"method": "A learned potential's quench, last relaxed in r²SCAN+rVV10 by our DFT code.", "cubic_cell_side_angstrom": 14.827, "positions_angstrom": {"Ge": [[11.59, 13.75, 14.22], [7.51, 1.14, 11.76], [8.79, 4.17, 5.1], [10.36, 8.12, 8.73], [3.23, 10.32, 9.13], [10.73, 10.62, 11.69], [3.85, 12.88, 5.3], [4.32, 9.42, 12.7], [3.94, 1.39, 2.29], [11.92, 3.23, 6.4], [13.39, 10.74, 1.5], [1.03, 13.79, 2.11], [7.52, 0.5, 5.64], [7.72, 8.06, 11.71], [4.36, 2.39, 12.36], [5.74, 1.83, 8.75], [0.37, 0.97, 7.85], [3.21, 4.85, 3.01], [11.5, 4.32, 0.9], [14.42, 10.84, 14.07], [9.67, 1.87, 12.7], [0.6, 2.54, 1.58], [2.41, 9.34, 1.49], [11.05, 8.12, 0.55], [8.13, 5.25, 14.57], [2.95, 6.68, 7.51], [0.18, 12.12, 7.1], [6.29, 8.81, 8.24]], "Sb": [[12.93, 3.65, 11.42], [12.99, 14.34, 5.01], [13.7, 14.64, 12.74], [3.68, 8.4, 4.28], [14.61, 6.68, 1.8], [5.17, 13.3, 10.81]], "Si": [[1.82, 4.34, 9.94], [8.04, 12.12, 3.93], [13.65, 5.72, 7.92], [6.2, 2.43, 2.5], [7.89, 1.03, 3.32], [5.87, 9.9, 1.81]], "Te": [[11.46, 1.23, 10.92], [6.21, 4.28, 4.16], [7.55, 14.53, 9.57], [0.38, 13.42, 9.29], [8.07, 10.34, 0.7], [12.46, 0.75, 7.52], [3.77, 13.64, 2.57], [10.25, 8.09, 12.36], [7.91, 13.71, 2.0], [11.51, 4.63, 8.76], [6.59, 3.11, 0.08], [4.96, 11.9, 8.05], [2.63, 1.38, 0.01], [0.79, 11.13, 2.85], [2.65, 11.3, 11.47], [9.94, 10.74, 9.24], [2.28, 2.47, 4.0], [0.29, 6.38, 9.88], [9.97, 2.43, 3.41], [1.06, 13.92, 5.36], [1.07, 8.7, 14.1], [9.61, 12.6, 12.97], [10.18, 0.96, 0.22], [13.22, 7.81, 6.56], [12.89, 6.33, 14.32], [9.47, 6.2, 1.81], [13.14, 4.56, 3.07], [12.09, 12.96, 1.85], [6.7, 10.47, 11.74], [6.3, 6.79, 13.49], [13.32, 10.94, 11.67], [1.68, 6.43, 4.59], [7.89, 6.86, 9.39], [2.98, 4.79, 12.05], [8.84, 13.08, 6.09], [5.39, 7.45, 2.23], [8.53, 2.38, 7.15], [9.25, 8.48, 6.27], [12.65, 11.75, 5.98], [0.37, 2.24, 10.33], [13.7, 2.34, 14.02], [12.51, 8.72, 2.91], [14.63, 3.94, 6.48], [1.07, 13.12, 14.21], [4.97, 0.4, 6.1], [9.38, 10.13, 3.17], [5.81, 10.9, 4.28], [1.73, 4.83, 0.68], [3.51, 0.77, 10.18], [4.2, 11.02, 0.24], [11.02, 6.54, 5.27], [9.81, 4.5, 12.64], [4.19, 7.95, 9.79], [5.35, 7.06, 6.26], [1.36, 9.79, 7.34], [6.53, 3.42, 10.93], [3.35, 4.04, 7.97], [6.04, 14.61, 13.39]]}}, "density": {"method": "The volume that VASP's r²SCAN+rVV10 gave after the learned potential's quench.", "known_error": "It was about 4% under the measured density in 32 chalcogenide glasses and films.", "g_per_cm3": 5.26}, "thermal_conductivity": {"method": "Calculated by the harmonic theory of Allen and Feldman, in r²SCAN+rVV10 without spin, by our plane-wave PAW DFT code. That relaxed the cell's atoms again at its volume, to 0.003 eV/Å, and found its force constants by perturbation theory, at 300 eV and Γ. They were interpolated to 4×4×4 wavevectors, with the long-ranged forces of the Born charges. A mode's diffusivity sums its couplings to the others by the heat flux, and we gave that sum's delta function a Gaussian's standard deviation of 0.32 meV, which is four spacings of the lower half of the modes. The modes have Bose–Einstein statistics, and the structure is frozen at every temperature. Anharmonicity, the long free paths of sound waves, any electrons' heat and a film's interfaces are left out.", "known_error": "It usually reads low, and it failed its check on changes. For about 35 chalcogenide glasses and films at room temperature, it gave a median of about 0.75 of the measured value, and 0.6 to 1.15 for eight in ten. Most bulk selenides read about 0.7, as did Ge₂Sb₂Te₅, the best-measured film, while one laboratory's films and two Te-rich glasses mostly read high. It followed the changes among bulk Ge–Ga–Se glasses, but among like tellurides it did worse than assuming none. Other temperatures are unchecked, and many such glasses soften or crystallise below 600 K.", "at_300_k_w_per_m_k": 0.139, "along_x_y_and_z_at_300_k_w_per_m_k": [0.14, 0.134, 0.143], "by_temperature_w_per_m_k": {"100 K": 0.131, "150 K": 0.136, "200 K": 0.138, "250 K": 0.139, "300 K": 0.139, "400 K": 0.14, "500 K": 0.14, "600 K": 0.14}}, "dielectric_response": {"method": "Perturbation theory in r²SCAN+rVV10 by our DFT code, on one shifted k-point, with the ions' part from the harmonic modes at Γ. One soft mode can dominate that part in a cell.", "known_error": "These weren't checked against measurements, and defect levels in a quenched cell's gap can inflate them. In 99 chalcogenide cells the electronic constant was a median 6% above that of a method in VASP, and the static one 9%. In this cell, the program warned that the k-points may be too few for this response.", "electronic_dielectric_constant": 15.6, "static_dielectric_constant": 27.3, "mean_born_charges_e": {"Ge": 2.18, "Sb": 3.0, "Si": 1.88, "Te": -1.56}}, "run_times": ["r²SCAN+rVV10 relaxation, perturbation theory with a field and Allen–Feldman sums in our DFT code (98 atoms): 1,275 s on 16 vCPUs (AMD EPYC)."]}